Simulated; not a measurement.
{"formula": "InGa3N4", "space_group": "P3m1", "property": "effective masses", "method": {"name": "r²SCAN without spin–orbit coupling or phonons, as the bare bands' conductivity masses, averaged over each edge's carriers at 300 K", "program": "The DFT code and BoltzTraP2 26.3.1"}, "notes": ["A carrier's mass is the harmonic mean over directions.", "The distance to the next band is the least at one k-point, among the states within 0.1 eV of the edge."], "caution": "Some of these results are doubtful; see the notes after them.", "structure": {"cell": {"a": 3.267, "c": 10.718}, "sites": [["In", "1a", 0, 0, 0], ["Ga", "1a", 0, 0, 0.4997], ["Ga", "1b", "1/3", "2/3", 0.2605], ["Ga", "1b", "1/3", "2/3", 0.7387], ["N", "1a", 0, 0, 0.2031], ["N", "1a", 0, 0, 0.6814], ["N", "1b", "1/3", "2/3", 0.4422], ["N", "1b", "1/3", "2/3", 0.9181]], "relaxed_in": "r²SCAN", "starting_structure": "a calculated one from the Alexandria database"}, "values": {"electron_mass_mₑ": 0.15, "electron_masses_by_direction_mₑ": {"in the ab plane": 0.15, "along c": 0.14}, "electron_density_of_states_mass_mₑ": 0.14, "effective_density_of_conduction_states_at_300_K_per_cm3": 1.3e+18, "conduction_bottom_at": "Γ", "distance_to_the_next_conduction_band_eV": 2.36, "hole_mass_mₑ": 1.6, "hole_masses_by_direction_mₑ": {"in the ab plane": 1.1, "along c": 31}, "hole_density_of_states_mass_mₑ": 3.3, "effective_density_of_valence_states_at_300_K_per_cm3": 1.5e+20, "valence_top_at": "Γ", "distance_to_the_next_valence_band_eV": 0.0}, "ground_state": {"method": "r²SCAN", "program": "dft", "energy_above_hull_meV_per_atom": 64, "magnetic_order": "none"}, "notes_on_the_results": {"notes": ["Two bands meet at the valence top.", "The gap of these bands, 1.07 eV, is well under HSE06's with spin–orbit coupling, 1.86, so a light band's mass is probably too light.", "The remaining notes are on the crystal's structure and ground state.", "At its size, the gap in r²SCAN is typically 20 to 40% too narrow, by our tests, and can be under half the real one."], "on_the_method": {"known_error": "These bands' gap is far from HSE06's, which our tests don't cover, and a light band's mass can then be off by a factor of two or more."}}, "run_times": {"this_property": ["r²SCAN single point with band energies, 4 runs (8 atoms, 144 k-points): from 6 s (bands at 77 k-points) to 11 s (bands at 87 k-points) on 4 vCPUs (AMD EPYC), summing to 34 s.", "r²SCAN single point with band energies, 2 runs (8 atoms, 144 k-points, bands at 320 k-points): 7 to 9 s each on 16 vCPUs (AMD EPYC).", "BoltzTraP2, band interpolation and Boltzmann transport (8 atoms, 4 bands, 274 irreducible k-points): 37 s on 4 vCPUs (AMD EPYC).", "Together these used 9.0 vCPU-minutes."]}}